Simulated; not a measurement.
{"formula": "SrSi7P10", "space_group": "P1", "property": "point defect", "of": {"defect": "As on Si's site", "site": ["Si", "1a", 0.4197, 0.2963, 0.7406]}, "method": {"name": "r²SCAN supercell at one k-point, searched from several starting structures in PBEsol, corrected for its size, and set against HSE06's band edges", "program": "VASP 6.6.1, with our DFT code for the band edges and the permittivity, and pydefect 0.10.1 for the correction", "known_error": "Twenty donors' levels were 0.15 eV from measured ones on average, but the seven deeper than 0.1 eV were 0.4 off and the worst 1.4; formation energies were 0.5 eV off for Schottky and Frenkel pairs, nearly all in halides, and a like calculation of neutral oxygen vacancies was 0.8 eV off."}, "notes": ["Only the nearest neighbours are listed, so longer bonds may be left out."], "caution": "Some of these results are doubtful; see the notes after them.", "values": {"host_band_gap_eV": 1.36, "stable_charges": [1, 0], "transition_levels": [{"charges": "+1/0", "above_valence_band_eV": 1.16, "below_conduction_band_eV": 0.2}], "formation_energy_with_fermi_level_at_valence_band_top_eV": {"+1": 0.23, "0": 1.39}, "formation_energy_with_fermi_level_in_mid_gap_eV": 0.91, "growth_for_these_energies": {"favours_the_defect": "most", "chemical_potentials_from_elements_at_0_K_eV": {"As": 0.0, "Si": -0.31}, "in_equilibrium_with": ["elemental As", "solid SiP₂ from the Materials Project", "solid Sr₃Si₈P₁₄ (structure by analogy)"]}, "unpaired_electrons": {"+1": 0, "0": 1}}, "structure": {"cell": {"a": 6.185, "b": 8.095, "c": 8.193, "alpha": 106.77, "beta": 99.14, "gamma": 105.19}, "sites": [["Sr", "1a", -0.0001, 0.0031, 0.0009], ["Si", "1a", 0.0431, 0.8233, 0.4481], ["Si", "1a", 0.2342, 0.5837, 0.0865], ["Si", "1a", 0.4197, 0.2963, 0.7406], ["Si", "1a", 0.4875, 0.6384, 0.5226], ["Si", "1a", 0.5702, 0.0096, 0.363], ["Si", "1a", 0.6662, 0.3803, 0.1713], ["Si", "1a", 0.9501, 0.4617, 0.6196], ["P", "1a", 0.1027, 0.3513, 0.8182], ["P", "1a", 0.2136, 0.7252, 0.6468], ["P", "1a", 0.28, 0.092, 0.4569], ["P", "1a", 0.3508, 0.4269, 0.2509], ["P", "1a", 0.443, 0.8462, 0.081], ["P", "1a", 0.5452, 0.1608, 0.9139], ["P", "1a", 0.6722, 0.5546, 0.7285], ["P", "1a", 0.7579, 0.9046, 0.5586], ["P", "1a", 0.8392, 0.2518, 0.3473], ["P", "1a", 0.9161, 0.6389, 0.1644]], "relaxed_in": "r²SCAN", "starting_structure": "a calculated one from the Open Quantum Materials Database"}, "ground_state": {"method": "r²SCAN", "program": "our DFT code", "energy_above_hull_meV_per_atom": 0, "magnetic_order": "none"}, "notes_on_the_results": {"notes": ["Charges from +1 to −1 were calculated, in a supercell of 54 atoms whose images lie 9.5 Å apart. There, at one mean-value k-point, away from Γ, VASP relaxed twelve defect structures with PBEsol, and then, with r²SCAN, the best at each charge that the defect held. A relaxation stops, often at its first step in the second functional, once it is predicted to gain under 4 meV more in the first or 8 meV in the second, and that gain is counted. One that runs out of steps may have up to 50 meV left. The size correction (after Kumagai and Oba) uses a static permittivity of 14.8 to 19.0 by axis. Of three sites it is on the one that is lowest at a charge of +1, by 0.20 and 0.40 eV in PBEsol. Its other charges were started only there, and on another site its levels may differ. Of the seven sites that Si has, only three were calculated.", "Aligned by the mean electrostatic potential, HSE06's valence-band top lies 0.28 eV below r²SCAN's, and its conduction-band bottom 0.08 eV above r²SCAN's, whose gap is 1.00 eV with the supercell's settings. Unless it is said below, a deep level stays put while those edges move, so its depth changes by that edge's shift.", "At a charge of 0 the electron has a wide orbital made of the band's own states, so that electron's energy is counted from the conduction-band bottom, and moves with it from r²SCAN to HSE06.", "At a charge of +1, it has 4 P at 2.36 to 2.63 Å, where Si had 4 P at 2.19 to 2.30 Å, and one P atom has moved 0.7 Å away from the defect's site. At a charge of 0, with one unpaired electron and 56% of the atoms' spin on three P and one As, it has 4 P at 2.38 to 2.51 Å, where Si had 4 P at 2.19 to 2.30 Å.", "The following capture's numbers are only for information, and aren't settled, since a carrier has a wide orbital, which so small a cell confines. At a charge of 0 the defect can capture a hole from the valence-band top, which frees 1.16 eV. The atoms then move, by 3.8 amu^½ Å in mass-weighted distance, and give 0.24 eV to phonons, so the emission peaks at 0.92 eV. Of that relaxation, 0.08 eV is the correction for the cell's size, mostly for the ions' polarisation beyond it. The motion and its forces are only those within the cell. By the forces that set off that motion, the phonons' mean energy is 34 meV, and so the Huang–Rhys factor is 7.0. That makes the band 0.21 eV wide at half its height in the cold, and 0.28 eV at 300 K. The two states' parabolas cross 0.88 eV up, which is the classical barrier to capture without light. Any error in HSE06's gap passes into these energies.", "These further numbers aren't settled. A state at a charge of −1 isn't counted, since a carrier is too loosely held for this method to be trusted on its energy. If it is counted, then by r²SCAN's own states, at +1, 0 and −1, (0/−1) lies 0.09 eV below the conduction-band bottom. A carrier in a wide orbital is counted from its band edge there, and moves with it from r²SCAN to HSE06. The energy of so spread an electron depends on the cell. At its one k-point, the perfect crystal's lowest empty level lies 0.29 eV above the conduction-band bottom.", "The remaining notes are on the crystal's structure and ground state.", "At its size, the gap in r²SCAN is typically 20 to 40% too narrow, by our tests, and can be under half the real one."]}, "run_times": {"this_property": ["Our DFT code, r²SCAN single point (18 atoms, 36 k-points): 31 s on 4 vCPUs (AMD EPYC).", "Our DFT code, HSE06 single point with band energies (18 atoms, 45 k-points, bands at 5 k-points): 3.4 min on 32 vCPUs (AMD EPYC).", "Our DFT code, r²SCAN single point with band energies (18 atoms, 60 k-points, bands at 4 k-points): 13 s on 16 vCPUs (AMD EPYC).", "Our DFT code, r²SCAN DFPT Γ-point phonons, permittivity and Born charges with their ground state (18 atoms, 80 k-points, further k-points of its own for the field's response): 3.3 min on 16 vCPUs (AMD EPYC).", "pydefect, finite-size charge corrections, 13 runs: 2 to 3 s each on 4 vCPUs, summing to 29 s.", "Its runs, timed or not, include those on the perfect crystal, and any on an element, but not those behind its hull of competing phases."]}}